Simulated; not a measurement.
{"formula": "TlSb4F13", "space_group": "I-4", "property": "relaxed structure and formation energy", "method": {"name": "r²SCAN", "program": "our DFT code", "known_error": "On oxides and halides in our tests, it missed measured formation enthalpies by 0.07 eV per atom and volumes by 1% on average. Its competing phases and elements may have used one too. Put on one zero, their energies agreed within 0.13 meV per atom in nine of ten, but about one magnetic run in fifty ended in another state."}, "notes": ["A learned potential took the relaxation's first steps, and DFT finished it. No distortion of lower symmetry was looked for, except any that an order of spins or orbitals brings, so the crystal may be unstable against one.", "The values with spin–orbit coupling rest on a further run, with no atom moved. All the others leave it out. In our tests on six compounds, our DFT code and VASP differed by 0.01 eV per atom on average in the coupling's effect on the formation energy.", "The hull is built from a list of measured and predicted phases of these elements, in the same method. Most of those were relaxed by a learned potential and then loosely by DFT, which in a few left the potential's cell as it was.", "Without spin–orbit coupling, which lowers free atoms of Tl, Pb, Bi and Po, the cohesive energy is too high.", "A label such as F1 counts that element's sites, in the structure's order.", "The formation energy is relative to hcp Tl, rhombohedral Sb and F₂ molecules.", "Without spin–orbit coupling, the gap in r²SCAN of a halide of Tl or Pb is typically about 10% too narrow."], "structure": {"cell": {"a": 9.559, "c": 6.564}, "sites": [["Tl", "2a", 0, 0, 0], ["Sb", "8g", 0.0218, 0.3003, 0.4958], ["F", "2c", 0, 0.5, 0.25], ["F", "8g", 0.0736, 0.8489, 0.6542], ["F", "8g", 0.0813, 0.3676, 0.904], ["F", "8g", 0.0993, 0.7653, 0.2774]], "relaxed_in": "r²SCAN", "before_relaxation": {"source": "a measured one from the Crystallography Open Database", "space_group": "I-4", "cell": {"a": 9.634, "c": 6.59}, "sites": [["Tl", "2a", 0, 0, 0], ["Sb", "8g", 0.0179, 0.2997, 0.4951], ["F", "2c", 0, 0.5, 0.25], ["F", "8g", 0.0731, 0.8496, 0.649], ["F", "8g", 0.0842, 0.3671, 0.908], ["F", "8g", 0.1014, 0.7652, 0.281]]}}, "values": {"formation_energy_eV_per_atom": -2.449, "energy_above_hull_meV_per_atom": 0, "cohesive_energy_eV_per_atom": 3.76, "band_gap_eV": 5.2, "gap_is_direct": false, "least_direct_gap_eV": 5.51, "density_g_per_cm3": 5.2, "volume_Å3_per_atom": 16.66, "magnetic_order": "none", "formation_energy_with_spin_orbit_eV_per_atom": -2.427, "band_gap_with_spin_orbit_eV": 5.11, "least_direct_gap_with_spin_orbit_eV": 5.37, "dimensions_of_bonding": 3, "is_polar": false, "nearest_neighbours_Å": {"Sb–F": 1.95, "Tl–F": 2.78}, "neighbours": {"Tl": "8 F (4 at 2.78 and 4 at 3.04 Å)", "Sb": "6 F (3 at 1.95 to 1.99 and 3 at 2.51 to 2.81 Å) [SbF₃ trigonal pyramid; 1 more F at 2.96 Å]", "F1": "4 Sb at 2.51 Å", "F2": "2 Sb at 1.99 and 2.68 Å and 1 Tl at 2.78 Å", "F3": "2 Sb at 1.97 and 2.81 Å (127° apart)", "F4": "1 Sb at 1.95 Å and 1 Tl at 3.04 Å (Sb–F–Tl 120°)"}, "shortest_distances_of_other_pairs_Å": {"Sb–Sb": 3.84}, "lowest_mixture_of_other_formulas": [{"formula": "TlSb2F7", "space_group": "P2_1/c", "share_of_atoms": 0.556, "formation_energy_eV_per_atom": -2.408, "structure_is_by_analogy": true}, {"formula": "SbF3", "space_group": "Ama2", "share_of_atoms": 0.444, "formation_energy_eV_per_atom": -2.482, "structure_is_from": "the Materials Project"}], "energy_above_that_mixture_meV_per_atom": -8}, "measured": ["Measured at 295 K: a = 9.634 Å and c = 6.590 Å (Udovenko et al., Russian Journal of Coordination Chemistry, 2003; COD 1567934). The relaxed volume is 1.9% smaller. In the measured cell, the relaxed fractional coordinates put every atom within 0.04 Å of its measured place.", "Measured: volume 16.99 Å³/atom (295 K, diffraction)."], "notes_on_the_results": {"notes": ["Through its 8 F, Tl shares edges with 4 Sb, and corners with 4 Sb. Through its 6 F, Sb shares an edge with 1 Tl, and corners with 1 Tl and 7 Sb (Sb–F–Sb 100 to 127°).", "Learned potentials relaxed some other structures of this formula and put them higher, and DFT didn't calculate them. The nearest is in space group I4/m, and is estimated to lie about 70 meV per atom higher.", "The relaxed crystal is itself among the listed phases, and the Materials Project or the COD lists a sample in its space group.", "No moments survive from a start with parallel spins.", "The band gap is indirect, from Γ to the zone-boundary point k = (1, 0, 0). The least direct gap lies at the zone-boundary point k = (0.5, 0.5, 0.5). Here k is in the reciprocal axes of the conventional cell."]}, "run_times": {"relaxation_and_ground_state": ["Our DFT code, r²SCAN single point, 2 runs (18 atoms): 10 s (3×3×3 k-mesh) and 20 s (32 k-points, spin-polarised) on 4 vCPUs (AMD EPYC).", "Our DFT code, r²SCAN relaxation (18 atoms, 32 k-points, 8 steps): 22 s on 4 vCPUs (AMD EPYC).", "Our DFT code, r²SCAN relaxation (18 atoms, 160 k-points, 2 steps): 13 s on 16 vCPUs (AMD EPYC).", "Our DFT code, r²SCAN single point with band energies (18 atoms, 32 k-points, bands at 45 k-points): 11 s on 16 vCPUs (AMD EPYC).", "Our DFT code, r²SCAN single point with band energies (18 atoms, 32 k-points, bands at 20 k-points): 17 s on 4 vCPUs (AMD EPYC).", "Our DFT code, r²SCAN+SOC single point with band energies (18 atoms, 3×3×3 k-mesh, bands at 10 k-points): 16 s on 16 vCPUs (AMD EPYC).", "Together these used 15 vCPU-minutes."]}}